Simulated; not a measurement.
{"formula": "Ag2MgSiTe4", "space_group": "I-42m", "property": "refractive index and optical absorption", "method": {"name": "r²SCAN+rVV10 by independent particles, moved to HSE06's gap, without excitons, local fields, phonons or spin–orbit coupling", "program": "dft", "known_error": "In our tests on 54 crystals with direct gaps over 1.2 eV, it missed the refractive index measured below the gap by 3% on average, while Abbe numbers were about a quarter too high, and absorption near the edge was often only half the measured."}, "notes": ["If p, d or f levels of Te form a band edge, spin–orbit coupling mixes them, which can shrink the spread between polarisations.", "The onsets share the error of HSE06's gap. In our tests on 80 compounds of Cu or Ag, HSE06 missed the measured gap by 0.35 eV on average, and was usually too narrow.", "The remaining notes are on the crystal's structure and ground state.", "r²SCAN+rVV10 puts Cu's and Ag's filled d levels too high, so such a compound's gap is typically 0.6 to 1.1 eV too narrow, and can close.", "With spin–orbit coupling a gap in r²SCAN+rVV10 is usually too narrow, so it needn't be nearer the real one than the gap without."], "caution": "Some of these results are doubtful; see the notes after them.", "structure": {"cell": {"a": 6.265, "c": 12.552}, "sites": [["Ag", "4d", 0, 0.5, 0.25], ["Mg", "2a", 0, 0, 0], ["Si", "2b", 0, 0, 0.5], ["Te", "8i", 0.2296, 0.2296, 0.3799]], "relaxed_in": "r²SCAN+rVV10", "starting_structure": "a calculated one, made by putting other elements into a structure from the Materials Project or the Crystallography Open Database and relaxing it with the learned potential PET-OMat"}, "values": {"refractive_index_at_long_wavelengths": 2.79, "electronic_permittivity": 7.76, "refractive_index_at_589_nm": 3.23, "refractive_index_at_589_nm_by_polarisation": {"across c": 3.12, "along c": 3.46}, "birefringence_at_long_wavelengths": 0.121, "birefringence_at_589_nm": 0.342, "abbe_number": null, "onset_of_direct_absorption_at_1_per_μm_eV": 1.51, "onset_above_band_gap_eV": 0.08, "onset_of_direct_absorption_at_10_per_μm_eV": 2.26, "direct_absorption_at_589_nm_per_μm": 9.5, "efficiency_of_an_ideal_solar_cell_0.5_μm_thick_by_direct_absorption_percent": 29.4}, "ground_state": {"method": "r²SCAN+rVV10", "program": "dft", "energy_above_hull_meV_per_atom": 26, "magnetic_order": "none"}, "notes_on_the_results": {"notes": ["Every transition is moved up by 0.44 eV, which makes the least direct gap 1.43 eV, as in HSE06. That is also its band gap.", "The transition across r²SCAN+rVV10's least direct gap, at Γ, is allowed: its Kane energy 2|p|²/m is 3.3 eV, as a mean over polarisations (4.9 across c and 0.00 along c). That is summed over the 2 transitions within about 0.03 eV of the lowest.", "Some polarisation reaches 1 per μm at 1.46 eV, and at 1.77 eV all of them do, a spread of 0.31 eV. By axis, it is first reached at 1.46 eV across c and 1.77 eV along c.", "Up to 8 eV, the mean ε₂, smoothed, has peaks of 3.9 at 2.6 eV, 11 at 4.7 eV and 11 at 5.7 eV.", "Light of 589 nm lies above the direct gap, so the index there is the real part of a complex one, which we haven't tested and which can change fast with the wavelength. The mean index doesn't rise from 656 nm to 486, where it is 3.19 and 3.19, so it has no Abbe number.", "Sunlight (AM1.5G) offers 31.7 mA/cm² above the band gap of 1.43 eV, of which a film 500 nm thick on a mirror, with no reflection at its front, absorbs 28.3. With only the radiative loss of a perfect absorber with that gap, a film's efficiency would be 29.4%.", "Spin–orbit coupling, which is left out, narrows the least direct gap by 0.23 eV, and may move the onsets by as much. The absorption at 589 nm could then be much stronger."]}, "run_times": {"this_property": ["HSE06 single point with band energies (8 atoms, 75 k-points, bands at 2 k-points): 38 s on 16 vCPUs (AMD EPYC).", "HSE06 single point (8 atoms, 75 k-points): 28 s on 16 vCPUs (AMD EPYC).", "r²SCAN+rVV10 single point with independent-particle optics, 2 runs (8 atoms, 147 k-points): 37 s (1 k-point for the optics, 14 empty bands) and 4.3 min (44 empty bands) on 4 vCPUs (Intel Xeon).", "Together these used 37 vCPU-minutes."]}}